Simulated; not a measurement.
{"subject": "A step of wet etching: the Si–H bond of Si(GeH₃)₂(SiH₃)–H, attacked in water by OH⁻, with 3 further water molecules", "context": "The cluster is a free molecule that stands for one site of SiGe, with no lattice to hold it. The etchant is met in TMAH, KOH and ammonia baths. Clusters and etchants are crossed systematically, so this needn't be a workable etch, and one step's rate isn't a film's etch rate.", "cluster_smiles": "[SiH3][Si:1]([GeH3])([GeH3])[H:2]", "etchant_smiles": "[OH-:3]", "numbered_atoms": "1 is the centre, 2 leaves it, and 3 or an atom like it attacks. Protons on N, O, S and halogens are free to move, so the names are of the starting forms.", "total_charge": -1, "method": {"search": "A learned potential (OrbMol-v2), with a correction for the solvent that we fitted to DFT, searched at random for the complexes, intermediates and saddles, with protons passing directly or by way of the other molecules. It kept only paths on which the named etchant breaks the named bond, though a water may bind the centre too, and which leave the cluster's other bonds whole. So an attack by another of the molecules, on another bond or on a capping group may be faster. Most of that search ran on a quicker network that we taught to copy the potential, which then refined the lowest. All structures are closed shells, so no path by way of radicals, or of the solid's own electrons and holes, was searched.", "structures_and_vibrations": "B3LYP-D4 in PySCF, in a C-PCM continuum of water with SMD's radii (but at least 2 Å for metals), then converged the lowest candidates, followed each saddle downhill to both its ends by relaxations in short steps, and gave the vibrations, by differences of its forces. Its basis is def2-SVP on H to F, and def2-TZVP on heavier atoms without the main groups' f functions, with diffuse functions on N, chalcogens and halogens. Every structure, vibration and energy here is from DFT or beyond. ", "energies": "Final energies are single points by PySCF, in the def2-TZVPD basis with density fitting, in SMD's continuum of water at 25 °C, with SMD18's radii for Br and I and at least 2 Å for each metal. Elements past Kr have def2's scalar-relativistic core potentials, and there is no other relativity, no spin–orbit coupling and no counterpoise correction. The second continuum is C-PCM, with 1.2 times the van der Waals radii (1.32 Å for H, and at least 2.4 Å for metals) and no surface tensions. The values in a vacuum are on the same structures. There most ions with two or more negative charges don't bind their last electrons, which only the basis holds in. CCSD(T) is a composite estimate of its basis limit in a vacuum, with ωB97M-V's solvation energy added: Hartree–Fock in quadruple zeta, MP2's correlation extrapolated from triple and quadruple zeta (both by PySCF), and Psi4's DLPNO-CCSD(T) less its local MP2 in triple zeta, with its normal cut-offs, but for a tight one on pairs and looser ones on triples. The bases are jun-cc-pV(n+d)Z for H, B to F and Al to Cl, cc-pwCVnZ for the d block, and aug-cc-pwCVnZ less its highest diffuse shell for the heavier p block, with core potentials from Cu on. The d block's outer cores and the heavier p block's d shells are correlated, and other cores are frozen. On 14 small reactions of ours, the local approximation was 0.014 eV (0.6% of their mean size) from canonical CCSD(T) on average, and at most 0.04 eV (3%), and bound every complex a little too weakly.", "charges_and_bond_orders": "Charges, Wiberg's bond orders (both in intrinsic atomic orbitals) and frontier levels are ωB97M-V's in SMD. Atoms are numbered by their lines in that point's own structure, and angles are in degrees.", "free_energies": "A free energy adds to each method's energy the zero-point and thermal terms of a rigid rotor and harmonic oscillator, with Grimme's free-rotor entropy for soft modes, at 1 mol/L. Each state is the lowest arrangement that was found for it, with no symmetry number or entropy of conformers, so values are for one bond. Changes of conformer and of hydrogen bonds, the moves of protons away from an intermediate's centre or within the reactants' and products' complexes, and a metal's uptake of water are all taken to be fast.", "barriers_and_rates": "The barrier is the largest rise in free energy along the path, from the separate reactants, their complex, or any intermediate that is reached before that rise's top. B3LYP-D4, with estimated thermal terms, judges which minima off the path are so reached. But where such a minimum seemed deep enough to raise the barrier, and its way in lay within about 30 kJ/mol of that top, ωB97M-V at 25 °C settles it for all methods. Every method's barrier is along the path that is lowest by ωB97M-V, which needn't be its own lowest. Rates are Eyring's, with no tunnelling or recrossing. The continuum is that of pure water at 25 °C at every temperature, which is a rough stand-in for a hot or concentrated bath, and its own entropy is counted in the energy. Bringing molecules together costs a gas's entropy here, so a barrier from the separate reactants probably grows too fast with temperature, by roughly 15 kJ/mol in 100 K, and these rates give no reliable activation energy."}, "known_errors": "These calculations missed their check against measurements, in every method. On 31 measured rates of molecules in water, ωB97M-V's barriers are 13 kJ/mol (17%) off on average, which is over a hundredfold in rate. It orders 49 of 53 clearly different pairs of molecules' rates rightly, but its differences are about as far off as the measured ones are large. Against 19 etch rates of Si, Ge and their compounds, each taken as one site's barrier, it's 27 kJ/mol (30%) off, and orders only 16 of 21 clear pairs rightly, so it doesn't predict selectivities. Its 22 activation energies are 30 kJ/mol (51%) too low on average. No molecule tested an oxidation, fluoride's attack on Si, or any bond of Si or Ge but Si–O, and nothing tested HfO₂, ZrO₂, a low-k film or any III–V compound but AlN. For Si–Si and Si–H bonds, ωB97M-V's barriers are 4 kJ/mol (5%) off on average against five etch rates of silicon, in baths with no oxidant. Water's own path also runs in such a bath, so a barrier above water's doesn't mean that this etchant slows the step. In our own tests, three new searches in place of the one, with an earlier and less thorough way of following them up, moved 102 barriers by 4 kJ/mol (6%) on average, 13 of them by over 10, and by at most 26. Converging and vibrating the structures again in a triple-zeta basis on every atom moved 21 smaller cases' barriers by 1.2 kJ/mol (1.4%) on average, and by at most 4. The forces leave out the grid's response. Adding it, on a finer grid, moved 34 structures' free energies by 0.3 kJ/mol on average (0.4% of a typical barrier), and by at most 3.", "separate_reactants": {"about": "The zero of every level is the cluster alone at 1 mol/L, and the etchant together with its waters at 1 mol/L, each in the continuum.", "cluster": {"centre": "Si2", "centre's_charge": 0.09, "centre's_neighbours": [{"atoms": "Si2–H8", "group": "H, which leaves", "length_ang": 1.49, "bond_order": 0.96, "charge": -0.1}, {"atoms": "Si2–Si1", "group": "SiH₃", "length_ang": 2.343, "bond_order": 1.0, "charge": 0.41, "angle_from_the_leaving_atom": 109}, {"atoms": "Si2–Ge3", "group": "GeH₃", "length_ang": 2.392, "bond_order": 0.99, "charge": 0.25, "angle_from_the_leaving_atom": 109}, {"atoms": "Si2–Ge4", "group": "GeH₃", "length_ang": 2.392, "bond_order": 0.99, "charge": 0.25, "angle_from_the_leaving_atom": 109}], "highest_filled_eV": -9.526, "lowest_empty_eV": 1.182}, "etchant_with_its_waters": {"molecules": "OH⁻ + 3 H₂O", "highest_filled_eV": -9.85}}, "mechanism": "associative: the centre takes a new group, and the bond breaks afterwards", "lowest_path_found": [{"point": "the reactants' complex", "molecules": "Ge₂Si₂H₁₀ + OH⁻ + 3 H₂O", "free_energy_at_25_C_kJ_per_mol": {"ωB97M-V": 33.1, "PBE0-D3(BJ)": 33.4, "r²SCAN-D4": 32.7, "LC-ωPBE-D3(BJ)": 34.0, "ωB97M-V in C-PCM": 44.2}, "energy_without_thermal_terms_by_ωB97M-V_kJ_per_mol": -22.9, "centre": "Si2", "centre's_charge": 0.09, "centre's_neighbours": [{"atoms": "Si2–H5", "group": "H, which leaves", "length_ang": 1.487, "bond_order": 0.96, "charge": -0.1}, {"atoms": "Si2–Si1", "group": "SiH₃", "length_ang": 2.344, "bond_order": 1.0, "charge": 0.41, "angle_from_the_leaving_atom": 109}, {"atoms": "Si2–Ge3", "group": "GeH₃", "length_ang": 2.391, "bond_order": 0.99, "charge": 0.24, "angle_from_the_leaving_atom": 110}, {"atoms": "Si2–Ge4", "group": "GeH₃", "length_ang": 2.391, "bond_order": 0.99, "charge": 0.24, "angle_from_the_leaving_atom": 110}]}, {"point": "saddle 1", "what": "Between the two ends of its descents, Si2–O7 forms.", "unstable_mode_per_cm": "113i", "that_mode_mostly_changes": ["Si2–O7"], "free_energy_at_25_C_kJ_per_mol": {"ωB97M-V": 52.2, "PBE0-D3(BJ)": 56.9, "r²SCAN-D4": 52.5, "LC-ωPBE-D3(BJ)": 60.7, "ωB97M-V in C-PCM": 43.7}, "energy_without_thermal_terms_by_ωB97M-V_kJ_per_mol": -15.6, "centre": "Si2", "centre's_charge": 0.24, "centre's_neighbours": [{"atoms": "Si2–H5", "group": "H, which leaves", "length_ang": 1.482, "bond_order": 0.94, "charge": -0.12}, {"atoms": "Si2–Si1", "group": "SiH₃", "length_ang": 2.333, "bond_order": 0.99, "charge": 0.4, "angle_from_the_leaving_atom": 118}, {"atoms": "Si2–Ge3", "group": "GeH₃", "length_ang": 2.385, "bond_order": 0.98, "charge": 0.23, "angle_from_the_leaving_atom": 117}, {"atoms": "Si2–Ge4", "group": "GeH₃", "length_ang": 2.447, "bond_order": 0.88, "charge": 0.11, "angle_from_the_leaving_atom": 99}, {"atoms": "Si2–O7", "group": "OH", "length_ang": 2.392, "bond_order": 0.14, "charge": -0.91, "hydrogen_bonds_accepted": 2, "angle_from_the_leaving_atom": 76}]}, {"point": "intermediate 1", "what": "an adduct", "molecules": "Ge₂Si₂H₁₁O⁻ + 3 H₂O", "free_energy_at_25_C_kJ_per_mol": {"ωB97M-V": 25.0, "PBE0-D3(BJ)": 31.8, "r²SCAN-D4": 29.6, "LC-ωPBE-D3(BJ)": 44.0, "ωB97M-V in C-PCM": 12.7}, "energy_without_thermal_terms_by_ωB97M-V_kJ_per_mol": -37.5, "centre": "Si2", "centre's_charge": 0.54, "centre's_neighbours": [{"atoms": "Si2–H5", "group": "H, which leaves", "length_ang": 1.484, "bond_order": 0.91, "charge": -0.14}, {"atoms": "Si2–Si1", "group": "SiH₃", "length_ang": 2.332, "bond_order": 0.98, "charge": 0.35, "angle_from_the_leaving_atom": 120}, {"atoms": "Si2–Ge3", "group": "GeH₃", "length_ang": 2.387, "bond_order": 0.96, "charge": 0.19, "angle_from_the_leaving_atom": 118}, {"atoms": "Si2–Ge4", "group": "GeH₃", "length_ang": 2.863, "bond_order": 0.45, "charge": -0.18, "angle_from_the_leaving_atom": 80}, {"atoms": "Si2–O7", "group": "OH", "length_ang": 1.786, "bond_order": 0.5, "charge": -0.87, "hydrogen_bonds_accepted": 2, "angle_from_the_leaving_atom": 93}]}, {"point": "saddle 2", "what": "Between the two ends of its descents, Si2–H5 breaks.", "unstable_mode_per_cm": "158i", "that_mode_mostly_changes": ["Si2–H5"], "free_energy_at_25_C_kJ_per_mol": {"ωB97M-V": 79.0, "PBE0-D3(BJ)": 77.3, "r²SCAN-D4": 72.3, "LC-ωPBE-D3(BJ)": 88.4, "ωB97M-V in C-PCM": 71.6}, "energy_without_thermal_terms_by_ωB97M-V_kJ_per_mol": 18.0, "centre": "Si2", "centre's_charge": 0.6, "centre's_neighbours": [{"atoms": "Si2–H5", "group": "H, which leaves", "length_ang": 2.296, "bond_order": 0.15, "charge": -0.43}, {"atoms": "Si2–Si1", "group": "SiH₃", "length_ang": 2.334, "bond_order": 0.95, "charge": 0.35, "angle_from_the_leaving_atom": 68}, {"atoms": "Si2–Ge3", "group": "GeH₃", "length_ang": 2.425, "bond_order": 0.86, "charge": 0.13, "angle_from_the_leaving_atom": 175}, {"atoms": "Si2–Ge4", "group": "GeH₃", "length_ang": 2.393, "bond_order": 0.93, "charge": 0.18, "angle_from_the_leaving_atom": 78}, {"atoms": "Si2–O8", "group": "OH", "length_ang": 1.679, "bond_order": 0.73, "charge": -0.91, "hydrogen_bonds_accepted": 0, "angle_from_the_leaving_atom": 84}], "other_imaginary_modes_counted_as_real_per_cm": ["14i"]}, {"point": "intermediate 2", "what": "an intermediate with the bond broken and a new group on the centre", "molecules": "Ge₂Si₂H₁₀O + H⁻ + 3 H₂O", "free_energy_at_25_C_kJ_per_mol": {"ωB97M-V": 59.0, "PBE0-D3(BJ)": 56.2, "r²SCAN-D4": 49.1, "LC-ωPBE-D3(BJ)": 65.1, "ωB97M-V in C-PCM": 58.2}, "energy_without_thermal_terms_by_ωB97M-V_kJ_per_mol": 9.0, "centre": "Si2", "centre's_charge": 0.59, "centre's_neighbours": [{"atoms": "Si2–H5", "group": "H, which leaves", "length_ang": 3.412, "bond_order": 0, "charge": -0.5}, {"atoms": "Si2–Si1", "group": "SiH₃", "length_ang": 2.354, "bond_order": 0.95, "charge": 0.36, "angle_from_the_leaving_atom": 96}, {"atoms": "Si2–Ge3", "group": "GeH₃", "length_ang": 2.394, "bond_order": 0.96, "charge": 0.21, "angle_from_the_leaving_atom": 144}, {"atoms": "Si2–Ge4", "group": "GeH₃", "length_ang": 2.403, "bond_order": 0.93, "charge": 0.17, "angle_from_the_leaving_atom": 88}, {"atoms": "Si2–O8", "group": "OH", "length_ang": 1.66, "bond_order": 0.78, "charge": -0.92, "hydrogen_bonds_accepted": 1, "angle_from_the_leaving_atom": 37}], "imaginary_modes_counted_as_real_per_cm": ["84i", "12i"]}, {"point": "saddle 3", "what": "Between the two ends of its descents, H22 moves from O8 to H5.", "unstable_mode_per_cm": "696i", "that_mode_mostly_changes": ["H5–H22", "O8–H22"], "free_energy_at_25_C_kJ_per_mol": {"ωB97M-V": 58.8, "PBE0-D3(BJ)": 54.9, "r²SCAN-D4": 45.9, "LC-ωPBE-D3(BJ)": 65.0, "ωB97M-V in C-PCM": 58.3}, "energy_without_thermal_terms_by_ωB97M-V_kJ_per_mol": 11.2, "note": "By ωB97M-V, with the thermal terms, it lies under a neighbouring minimum, and so is no barrier from that side.", "centre": "Si2", "centre's_charge": 0.6, "centre's_neighbours": [{"atoms": "Si2–H5", "group": "H, which leaves", "length_ang": 3.38, "bond_order": 0, "charge": -0.45}, {"atoms": "Si2–Si1", "group": "SiH₃", "length_ang": 2.355, "bond_order": 0.95, "charge": 0.35, "angle_from_the_leaving_atom": 97}, {"atoms": "Si2–Ge3", "group": "GeH₃", "length_ang": 2.396, "bond_order": 0.96, "charge": 0.2, "angle_from_the_leaving_atom": 144}, {"atoms": "Si2–Ge4", "group": "GeH₃", "length_ang": 2.405, "bond_order": 0.93, "charge": 0.16, "angle_from_the_leaving_atom": 88}, {"atoms": "Si2–O8", "group": "OH", "length_ang": 1.651, "bond_order": 0.8, "charge": -0.94, "hydrogen_bonds_accepted": 1, "angle_from_the_leaving_atom": 36}], "other_changing_bonds": [{"atoms": "H5–H22", "length_ang": 1.142, "bond_order": 0.36}, {"atoms": "O8–H22", "length_ang": 1.125, "bond_order": 0.51}]}, {"point": "the products' complex", "molecules": "Ge₂Si₂H₉O⁻ + H₂ + 3 H₂O", "free_energy_at_25_C_kJ_per_mol": {"ωB97M-V": -56.0, "PBE0-D3(BJ)": -47.8, "r²SCAN-D4": -60.2, "LC-ωPBE-D3(BJ)": -50.0, "ωB97M-V in C-PCM": -59.2}, "energy_without_thermal_terms_by_ωB97M-V_kJ_per_mol": -87.1, "centre": "Si2", "centre's_charge": 0.65, "centre's_neighbours": [{"atoms": "Si2–H5", "group": "H₂, which leaves", "length_ang": 4.272, "bond_order": 0, "charge": 0.0}, {"atoms": "Si2–Si1", "group": "SiH₃", "length_ang": 2.358, "bond_order": 0.93, "charge": 0.32}, {"atoms": "Si2–Ge3", "group": "GeH₃", "length_ang": 2.409, "bond_order": 0.91, "charge": 0.15}, {"atoms": "Si2–Ge4", "group": "GeH₃", "length_ang": 2.409, "bond_order": 0.91, "charge": 0.14}, {"atoms": "Si2–O7", "group": "O", "length_ang": 1.618, "bond_order": 0.9, "charge": -1.02, "hydrogen_bonds_accepted": 3}], "imaginary_modes_counted_as_real_per_cm": ["38i", "16i"]}], "barrier": {"at_25_C_kJ_per_mol": {"ωB97M-V": 79.0, "PBE0-D3(BJ)": 77.3, "r²SCAN-D4": 72.3, "LC-ωPBE-D3(BJ)": 88.4, "ωB97M-V in C-PCM": 71.6}, "range_over_the_methods_kJ_per_mol": 16.8, "that_range_as_percent_of_ωB97M-V's_barrier": 21, "by_ωB97M-V_it_runs": "from the separate reactants to saddle 2", "its_parts_by_ωB97M-V_kJ_per_mol": {"energy_in_a_vacuum": -65.4, "the_continuum": 83.4, "zero_point_energy": 4.0, "thermal_enthalpy": -2.7, "minus_T_times_entropy": 59.7}, "the_same_rise_by_the_structures'_B3LYP-D4_kJ_per_mol": 98.3}, "rates": [{"celsius": 25, "barrier_by_ωB97M-V_kJ_per_mol": 79.0, "log10_of_the_rate_per_second_with_1_mol_per_L_of_etchant": {"ωB97M-V": -1.1, "PBE0-D3(BJ)": -0.8, "r²SCAN-D4": 0.1, "LC-ωPBE-D3(BJ)": -2.7, "ωB97M-V in C-PCM": 0.2}, "log10_of_the_dilute_rate_constant_from_the_separate_reactants_by_ωB97M-V_L_per_mol_s": -1.1}, {"celsius": 80, "barrier_by_ωB97M-V_kJ_per_mol": 89.6, "log10_of_the_rate_per_second_with_1_mol_per_L_of_etchant": {"ωB97M-V": -0.4, "PBE0-D3(BJ)": -0.1, "r²SCAN-D4": 0.6, "LC-ωPBE-D3(BJ)": -1.8, "ωB97M-V in C-PCM": 0.7}}], "another_path": {"mechanism": "associative: the centre takes a new group, and the bond breaks afterwards", "points": ["the reactants' complex", "saddle 1", "intermediate 1", {"point": "saddle 4", "what": "Between the two ends of its descents, Si2–H5 breaks, H22 moves from O8 to O9 and H23 moves from O9 to H5.", "unstable_mode_per_cm": "260i", "that_mode_mostly_changes": ["Si2–H5"], "free_energy_at_25_C_kJ_per_mol": {"ωB97M-V": 81.6, "PBE0-D3(BJ)": 83.0, "r²SCAN-D4": 76.7, "LC-ωPBE-D3(BJ)": 91.8, "ωB97M-V in C-PCM": 70.7}, "energy_without_thermal_terms_by_ωB97M-V_kJ_per_mol": 21.7, "centre": "Si2", "centre's_charge": 0.58, "centre's_neighbours": [{"atoms": "Si2–H5", "group": "H, which leaves", "length_ang": 2.417, "bond_order": 0.12, "charge": -0.49}, {"atoms": "Si2–Si1", "group": "SiH₃", "length_ang": 2.335, "bond_order": 0.96, "charge": 0.36, "angle_from_the_leaving_atom": 68}, {"atoms": "Si2–Ge3", "group": "GeH₃", "length_ang": 2.417, "bond_order": 0.88, "charge": 0.15, "angle_from_the_leaving_atom": 177}, {"atoms": "Si2–Ge4", "group": "GeH₃", "length_ang": 2.392, "bond_order": 0.94, "charge": 0.18, "angle_from_the_leaving_atom": 75}, {"atoms": "Si2–O8", "group": "OH", "length_ang": 1.684, "bond_order": 0.73, "charge": -0.89, "hydrogen_bonds_accepted": 1, "angle_from_the_leaving_atom": 83}], "other_changing_bonds": [{"atoms": "O9–H23", "length_ang": 1.071, "bond_order": 0.58}]}, "the products' complex"], "barrier_at_25_C_kJ_per_mol": {"ωB97M-V": 81.6, "PBE0-D3(BJ)": 83.0, "r²SCAN-D4": 76.7, "LC-ωPBE-D3(BJ)": 91.8, "ωB97M-V in C-PCM": 70.7}}, "net_reaction": {"about": "That bond's reaction with the neutral reagent, between separate molecules in the continuum with no explicit water, each at 1 mol/L but for water, which is pure. Against eight measured equilibria, ωB97M-V's net reactions are 28 kJ/mol (109%) too favourable for the four in which HF replaces a borate's OH, and 6 (47%) off on average for the rest.", "smiles": "O + [SiH3][SiH]([GeH3])[GeH3] >> O[Si]([SiH3])([GeH3])[GeH3] + [H][H]", "free_energy_at_25_C_kJ_per_mol": {"ωB97M-V": -37.6, "PBE0-D3(BJ)": -30.3, "r²SCAN-D4": -42.1, "LC-ωPBE-D3(BJ)": -33.3, "CCSD(T)": -35.7, "ωB97M-V in C-PCM": -45.2}, "energy_without_thermal_terms_by_ωB97M-V_kJ_per_mol": -23.9}, "starts_in_the_search": 7987, "series": ["Si–H, with SiH₃ or GeH₃ on the centre, in which what changes is the number of GeH₃ groups on the centre", "Si(GeH₃)₂(SiH₃)–H with each etchant"], "structures_ang": {"the separate cluster": ["Si -1.937 -0.608 0.933", "Si -0.317 0.484 -0.358", "Ge 1.332 1.467 1.070", "Ge 0.727 -1.076 -1.842", "H -2.601 0.336 1.872", "H -1.293 -1.685 1.732", "H -2.983 -1.226 0.074", "H -0.971 1.559 -1.157", "H 0.694 2.475 2.049", "H 2.033 0.369 1.898", "H 2.407 2.207 0.246", "H 1.813 -0.384 -2.692", "H 1.397 -2.203 -1.029", "H -0.302 -1.716 -2.797"], "the reactants' complex": ["Si -0.876 -1.349 -3.319", "Si -0.354 -0.649 -1.143", "Ge 1.284 -2.131 -0.229", "Ge -2.353 -0.685 0.168", "H 0.188 0.734 -1.196", "O 0.443 0.430 3.040", "O 1.141 2.371 1.423", "O -1.298 2.946 0.680", "O 3.124 1.163 0.230", "H -1.424 -2.731 -3.283", "H 0.332 -1.351 -4.187", "H -1.895 -0.461 -3.941", "H 1.755 -1.677 1.167", "H 2.518 -2.216 -1.152", "H 0.685 -3.549 -0.101", "H -2.886 -2.131 0.268", "H -2.120 -0.164 1.602", "H -3.451 0.187 -0.476", "H -0.314 0.014 2.601", "H 1.483 3.098 1.964", "H 0.712 1.189 2.420", "H -0.348 2.728 0.972", "H -1.852 2.313 1.160", "H 2.357 1.638 0.700", "H 3.148 0.282 0.630"], "saddle 1": ["Si -1.105 -2.292 0.171", "Si 0.229 -0.485 0.798", "Ge -0.833 1.182 2.132", "Ge 1.709 -1.508 2.456", "H 1.249 -0.012 -0.168", "O -0.152 -0.441 -3.173", "O -1.071 0.503 -0.951", "O 1.657 1.700 -3.081", "O -0.069 2.874 -1.209", "H -0.936 -3.466 1.077", "H -2.550 -1.936 0.190", "H -0.765 -2.756 -1.202", "H -2.352 1.263 1.858", "H -0.241 2.585 1.857", "H -0.657 0.917 3.649", "H 2.580 -2.680 1.911", "H 2.736 -0.532 3.104", "H 0.945 -2.124 3.664", "H 0.193 -1.325 -2.980", "H -2.028 0.480 -0.808", "H -0.568 -0.120 -2.296", "H 1.112 0.887 -3.188", "H 1.153 2.209 -2.406", "H -0.510 1.961 -1.069", "H 0.273 3.118 -0.337"], "intermediate 1": ["Si -1.082 -2.452 0.421", "Si -0.141 -0.319 0.482", "Ge -0.828 1.068 2.299", "Ge 1.506 -1.564 2.464", "H 1.203 -0.096 -0.105", "O -0.118 -0.382 -3.331", "O -0.958 0.498 -0.880", "O 1.179 2.103 -3.705", "O 0.006 3.029 -1.304", "H -1.628 -2.816 1.757", "H -2.210 -2.585 -0.554", "H -0.079 -3.486 0.041", "H -1.895 2.125 1.895", "H 0.353 1.855 2.914", "H -1.447 0.225 3.439", "H 2.486 -2.700 1.940", "H 2.603 -0.591 3.075", "H 1.047 -2.264 3.814", "H 0.489 -1.115 -3.150", "H -1.927 0.525 -0.830", "H -0.455 -0.109 -2.441", "H 0.791 1.201 -3.667", "H 0.843 2.521 -2.882", "H -0.371 2.134 -1.109", "H 0.632 3.195 -0.584"], "saddle 2": ["Si 2.477 -0.100 0.527", "Si 0.801 0.026 -1.093", "Ge 1.870 -0.260 -3.251", "Ge -0.738 -1.799 -0.928", "H -0.045 0.301 1.024", "O -1.283 2.344 0.957", "O -1.442 -0.955 2.658", "O 0.112 1.531 -1.373", "O -3.420 1.026 2.285", "H 2.613 1.192 1.253", "H 2.187 -1.180 1.507", "H 3.837 -0.396 -0.036", "H 2.952 0.809 -3.570", "H 0.894 -0.237 -4.459", "H 2.602 -1.628 -3.334", "H -0.749 -2.713 -2.184", "H -0.413 -2.706 0.281", "H -2.186 -1.287 -0.743", "H -0.813 3.024 1.466", "H -0.851 -0.462 2.005", "H -1.602 -1.808 2.225", "H -0.398 1.926 -0.633", "H -2.852 0.247 2.477", "H -2.799 1.625 1.820", "H -0.752 1.480 1.115"], "intermediate 2": ["Si -0.630 -2.181 -1.807", "Si 0.188 -0.101 -1.069", "Ge 1.279 0.986 -2.903", "Ge 1.839 -0.487 0.634", "H -2.087 0.317 1.439", "O 0.062 3.162 0.787", "O -1.841 -2.056 2.242", "O -1.025 0.903 -0.545", "O -0.478 1.471 3.000", "H -1.677 -2.011 -2.852", "H 0.483 -2.980 -2.390", "H -1.226 -2.972 -0.693", "H 2.430 0.113 -3.448", "H 1.877 2.341 -2.465", "H 0.300 1.258 -4.067", "H 2.559 0.821 1.032", "H 1.234 -1.092 1.919", "H 2.915 -1.471 0.117", "H -0.026 2.695 1.647", "H -1.931 -1.118 1.908", "H -1.529 -2.551 1.469", "H -1.526 0.621 0.353", "H -1.125 0.982 2.410", "H 0.254 0.846 3.115", "H -0.317 2.505 0.166"], "saddle 3": ["Si -0.623 -2.183 -1.806", "Si 0.172 -0.099 -1.052", "Ge 1.272 0.982 -2.885", "Ge 1.841 -0.492 0.634", "H -2.089 0.355 1.420", "O 0.040 3.150 0.755", "O -1.818 -2.042 2.197", "O -1.039 0.888 -0.516", "O -0.459 1.479 3.015", "H -1.661 -2.019 -2.861", "H 0.498 -2.976 -2.381", "H -1.227 -2.985 -0.705", "H 2.429 0.114 -3.429", "H 1.869 2.341 -2.452", "H 0.302 1.254 -4.058", "H 2.585 0.809 1.012", "H 1.248 -1.075 1.937", "H 2.900 -1.495 0.120", "H -0.021 2.716 1.633", "H -1.916 -1.105 1.874", "H -1.559 -2.537 1.405", "H -1.565 0.604 0.437", "H -1.107 1.005 2.423", "H 0.273 0.850 3.113", "H -0.346 2.462 0.168"], "the products' complex": ["Si -2.432 0.139 0.980", "Si -0.119 0.345 0.566", "Ge 0.575 2.416 1.582", "Ge 0.963 -1.393 1.834", "H -1.528 -3.265 -1.232", "O 1.518 2.378 -2.053", "O 0.261 0.285 -1.006", "O -1.678 -0.311 -2.710", "O 1.993 -1.585 -1.770", "H -3.220 1.201 0.292", "H -2.974 -1.175 0.533", "H -2.705 0.258 2.441", "H -0.155 3.645 0.985", "H 0.310 2.437 3.107", "H 2.091 2.670 1.388", "H 0.495 -2.812 1.426", "H 2.501 -1.368 1.646", "H 0.696 -1.255 3.353", "H 1.048 1.590 -1.650", "H 2.075 2.718 -1.337", "H -1.843 -1.253 -2.558", "H -0.942 -0.086 -2.068", "H -0.833 -2.959 -1.281", "H 2.554 -1.741 -0.997", "H 1.349 -0.878 -1.473"], "saddle 4": ["Si 2.919 0.871 0.423", "Si 0.964 -0.021 -0.489", "Ge 1.425 -0.727 -2.755", "Ge 0.270 -1.980 0.695", "H 0.630 0.711 1.789", "O -3.497 0.050 1.208", "O -2.699 -0.241 -1.487", "O -0.270 1.079 -0.809", "O -1.415 1.766 1.595", "H 2.757 2.315 0.742", "H 3.324 0.137 1.651", "H 4.084 0.789 -0.519", "H 0.202 -1.361 -3.468", "H 2.543 -1.801 -2.787", "H 1.910 0.421 -3.679", "H 1.231 -2.277 1.870", "H -1.149 -1.820 1.282", "H 0.239 -3.258 -0.191", "H -3.241 -0.773 1.651", "H -3.058 -0.195 -0.573", "H -1.836 0.214 -1.404", "H -0.694 1.494 -0.021", "H -0.474 1.297 1.799", "H -1.393 2.623 2.048", "H -2.771 0.687 1.431"]}, "run_times": ["search by a learned potential (OrbMol-v2) plus a model of solvation (25 atoms): 536 s on 32 vCPUs (AMD EPYC).", "convergence of saddles, with the descents to their ends, by B3LYP-D4 in C-PCM water, in PySCF, 4 runs (25 atoms): 644 to 903 s each on 8 vCPUs (AMD EPYC).", "relaxation of the lowest candidates by B3LYP-D4 in C-PCM water, in PySCF, 6 runs (15 to 25 atoms): 118 to 512 s each on 8 vCPUs (AMD EPYC, Intel Xeon).", "vibrations by B3LYP-D4 in C-PCM water, in PySCF, 10 runs (14 to 25 atoms): 179 to 954 s each on 16 vCPUs (AMD EPYC, Intel Xeon).", "search by a learned potential (OrbMol-v2) plus a model of solvation, 3 runs (11 to 15 atoms): 23 to 298 s each on 16 vCPUs (AMD EPYC).", "relaxation of the lowest candidates by B3LYP-D4 in C-PCM water, in PySCF, 4 runs (2 to 14 atoms): 12 to 108 s each on 4 vCPUs (AMD EPYC).", "vibrations by B3LYP-D4 in C-PCM water, in PySCF, 3 runs (2 to 11 atoms): 4 to 101 s each on 4 vCPUs (AMD EPYC).", "search by a learned potential (OrbMol-v2) plus a model of solvation, 2 runs (2 to 3 atoms): 10 to 13 s each on 4 vCPUs (AMD EPYC).", "def2-TZVPD single points in PySCF, in four functionals in SMD water, and in ωB97M-V also in C-PCM and a vacuum, 13 runs (2 to 25 atoms): 5 to 862 s each on 4 vCPUs (AMD EPYC, Intel Xeon)."]}